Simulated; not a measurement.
{"formula": "Cs2CuI2Br4", "space_group": "I4/mmm", "property": "effective masses", "method": {"name": "r²SCAN+rVV10 without spin–orbit coupling or phonons, as the bare bands' conductivity masses, averaged over each edge's carriers at 300 K", "program": "The DFT code and BoltzTraP2 26.3.1", "known_error": "We have no test on magnets, whose masses depend strongly on the functional."}, "notes": ["A carrier's mass is the harmonic mean over directions.", "The distance to the next band is the least at one k-point, among the states within 0.1 eV of the edge.", "A density-of-states mass is that of one band with both spins which would hold as many carriers.", "Spin–orbit coupling on its heavy atoms can change the masses markedly.", "The moments are held in their order, which a real crystal may have lost at 300 K. Another order, even of nearly the same energy, can halve or double a heavy mass.", "Values are capped at 50 mₑ. A heavier mass is only rough, and the interpolation's noise can make it far too light.", "Coordinates of k are in the reciprocal axes of the conventional cell.", "The remaining notes are on the crystal's structure and ground state.", "Without a U, the gap in r²SCAN+rVV10 of a compound with moments on an open d shell can be several times too narrow.", "r²SCAN+rVV10 can choose the wrong magnetic order, or give one to a crystal that really has none."], "caution": "Some of these results are doubtful; see the notes after them.", "structure": {"cell": {"a": 8.416, "c": 8.998}, "sites": [["Cs", "4d", 0, 0.5, 0.25], ["Cu", "2a", 0, 0, 0], ["I", "4e", 0, 0, 0.3473], ["Br", "8h", 0.2029, 0.2029, 0]], "relaxed_in": "r²SCAN+rVV10", "starting_structure": "a calculated one from the Alexandria database"}, "values": {"electron_mass_mₑ": 0.96, "electron_masses_by_direction_mₑ": {"in the ab plane": 1.1, "along c": 0.8}, "electron_density_of_states_mass_mₑ": 1.4, "effective_density_of_conduction_states_at_300_K_per_cm3": 4.3e+19, "conduction_bottom_at": "zone-boundary point k = (0, 0, 1)", "distance_to_the_next_conduction_band_of_its_spin_eV": 0.0, "distance_to_the_conduction_bottom_of_the_other_spin_eV": 0.02, "hole_mass_mₑ": 1.1, "hole_masses_by_direction_mₑ": {"in the ab plane": 0.75, "along c": "over 50"}, "hole_density_of_states_mass_mₑ": 3.2, "effective_density_of_valence_states_at_300_K_per_cm3": 1.4e+20, "valence_top_at": "zone-boundary point k = (0.5, 0, 0.5)", "distance_to_the_next_valence_band_of_its_spin_eV": 0.41, "distance_to_the_valence_top_of_the_other_spin_eV": 0.36}, "ground_state": {"method": "r²SCAN+rVV10", "program": "dft", "energy_above_hull_meV_per_atom": 45, "magnetic_order": "ferromagnetic", "kind_of_order_is_decided_in_this_method": false}, "notes_on_the_results": {"notes": ["Holes, whose edge lies at the zone-boundary point k = (0.5, 0, 0.5): 0.75 mₑ in the ab plane and 85 along c, with a harmonic mean of 1.13. Their density-of-states mass, that of one band with both spins which would hold as many carriers as all their valleys do, is 3.16 mₑ. At the edge's own wavevector, the next band of its spin lies 0.79 eV lower. Among the states within 0.1 eV of the edge, that vertical distance falls to about 0.41 eV. The other spin's edge lies about 0.36 eV lower.", "The gap of these bands, 0.53 eV, is well under HSE06's, 1.33, but HSE06 can overstate the gaps of such compounds, so either may be the nearer.", "The real crystal may be a metal, without these band edges.", "The remaining notes are on the crystal's structure and ground state.", "The crystal's relaxation began in space group P-1 with 9 atoms in the primitive cell, and ended within 0.03 Å of the higher symmetry of space group I4/mmm.", "The magnetic order is undecided, since the lowest states are too close to rank with confidence. The spins lie 7.5 Å or more apart and hardly couple, so they would be paramagnetic at all but the lowest temperatures."]}, "run_times": {"this_property": ["r²SCAN+rVV10 single point with band energies, 5 runs (9 atoms, 150 k-points, spin-polarised): from 37 s (bands at 300 k-points) to 73 s (bands at 320 k-points) on 16 vCPUs (Intel Xeon), summing to 4.0 min.", "BoltzTraP2, band interpolation and Boltzmann transport (9 atoms, 8 bands, 622 irreducible k-points): 12 s on 4 vCPUs (AMD EPYC).", "Together these used 66 vCPU-minutes."]}}